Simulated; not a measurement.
{"formula": "As2TeSe2", "space_group": "R3m", "property": "Seebeck coefficient against doping and temperature", "of": {"carriers": "holes"}, "method": {"name": "Boltzmann equation at a constant relaxation time, on HSE06's bands with spin–orbit coupling, as our own script fitted them to its levels and r²SCAN's", "program": "The DFT code and BoltzTraP2 26.3.1", "known_error": "In our tests on 16 doped crystals with gaps under 1 eV in r²SCAN, it missed 66 measured coefficients by 20 μV/K in the median, and nine in ten by under 70. Our checks add no k-points between the lines that a note describes, so a value can occasionally be off by several times what they show, above all where many bands cross near an edge, as in a supercell."}, "notes": ["Each mass is that of one parabolic band with as many holes and the same conductivity or Seebeck coefficient. Those are of the holes alone, and count the undoped crystal's own among them.", "The values without an axis are for grains of all orientations side by side.", "While one sign of carrier conducts, the coefficient depends on how the relaxation time changes with energy, and not on its length. The second set of values has scattering in proportion to the density of states, which in doped crystals missed measurements by more, nearly always falling short, and sometimes had the wrong sign.", "The highest power factor is sought among the dopings of 10¹⁷ to 10²¹ per cm³ that give the coefficient the carriers' own sign, and leave the Fermi level within 0.5 eV of the gap.", "Doping only moves the Fermi level in the static crystal's bands, which is crude at 10²¹ per cm³. Phonon drag and polarons are left out, and whether the crystal can be so doped or so heated isn't calculated.", "The remaining notes are on the crystal's structure and ground state.", "Without spin–orbit coupling, a narrow gap in r²SCAN+rVV10 of a compound of Sb, Te, Hg or Tl can be too wide as well as too narrow.", "With spin–orbit coupling a gap in r²SCAN+rVV10 is usually too narrow, so it needn't be nearer the real one than the gap without."], "caution": "Some of these results are doubtful; see the notes after them.", "structure": {"cell": {"a": 3.866, "c": 28.67}, "sites": [["As", "3a", 0, 0, 0], ["As", "3a", 0, 0, 0.214], ["Te", "3a", 0, 0, 0.3909], ["Se", "3a", 0, 0, 0.6059], ["Se", "3a", 0, 0, 0.8313]], "relaxed_in": "r²SCAN+rVV10", "starting_structure": "a calculated one from the Alexandria database"}, "values": {"net_doping_per_cm3": [1e+18, 1e+19, 1e+20, 1e+21], "seebeck_coefficient_microvolt_per_K": {"300 K": [552, 356, 178, 56], "600 K": [647, 458, 265, 103], "900 K": [101, 482, 318, 141]}, "seebeck_coefficient_with_scattering_by_density_of_states_microvolt_per_K": {"300 K": [466, 273, 112, 18], "600 K": [497, 382, 196, 58], "900 K": [-322, 252, 251, 92]}, "seebeck_coefficient_by_axis_microvolt_per_K": {"a": {"300 K": [559, 364, 185, 61], "600 K": [654, 467, 274, 111], "900 K": [35, 483, 328, 150]}, "c": {"300 K": [539, 343, 165, 42], "600 K": [632, 437, 244, 81], "900 K": [356, 477, 294, 116]}}, "conductivity_over_relaxation_time_1e18_per_ohm_m_s": {"300 K": [0.079, 0.79, 7.5, 56], "600 K": [0.067, 0.66, 6.4, 53], "900 K": [0.19, 0.6, 5.6, 49]}, "conductivity_over_relaxation_time_by_axis_1e18_per_ohm_m_s": {"a": {"300 K": [0.076, 0.75, 7.4, 61], "600 K": [0.069, 0.68, 6.7, 58], "900 K": [0.22, 0.64, 6.1, 55]}, "c": {"300 K": [0.086, 0.85, 7.7, 46], "600 K": [0.064, 0.63, 6.0, 41], "900 K": [0.12, 0.5, 4.7, 36]}}, "undoped_seebeck_coefficient_microvolt_per_K": {"600 K": -136, "900 K": -112}, "undoped_seebeck_coefficient_with_scattering_by_density_of_states_microvolt_per_K": {"600 K": -542, "900 K": -356}, "undoped_seebeck_coefficient_by_axis_microvolt_per_K": {"a": {"600 K": -236, "900 K": -171}, "c": {"600 K": 328, "900 K": 181}}, "undoped_conductivity_over_relaxation_time_1e18_per_ohm_m_s": {"600 K": 0.0097, "900 K": 0.19}, "undoped_conductivity_over_relaxation_time_by_axis_1e18_per_ohm_m_s": {"a": {"600 K": 0.012, "900 K": 0.24}, "c": {"600 K": 0.0052, "900 K": 0.098}}, "undoped_carriers_of_each_sign_per_cm3": {"600 K": 5.3e+16, "900 K": 1.2e+18}, "fermi_level_below_the_valence_band_top_eV": {"300 K": [-0.09, -0.03, 0.04, 0.19], "600 K": [-0.26, -0.14, -0.01, 0.17], "900 K": [-0.4, -0.27, -0.08, 0.15]}, "conductivity_mass_in_electron_masses": {"300 K": [0.36, 0.36, 0.38, 0.5], "600 K": [0.42, 0.42, 0.44, 0.54], "900 K": [0.49, 0.49, 0.5, 0.58]}, "seebeck_mass_in_electron_masses": {"300 K": [1.6, 1.6, 1.7, 1.9], "600 K": [1.8, 1.8, 1.8, 1.9], "900 K": [1.8, 1.8, 1.8, 1.9]}, "highest_power_factor_over_relaxation_time_1e10_W_per_m_K2_s": {"300 K": 25, "600 K": 62, "900 K": 98}, "doping_at_that_power_factor_per_cm3": {"300 K": 2e+20, "600 K": 5e+20, "900 K": 8e+20}, "seebeck_coefficient_at_that_power_factor_microvolt_per_K": {"300 K": 138, "600 K": 150, "900 K": 157}, "gap_of_these_bands_eV": 0.69}, "ground_state": {"method": "r²SCAN+rVV10", "program": "dft", "energy_above_hull_meV_per_atom": 21, "magnetic_order": "none"}, "notes_on_the_results": {"notes": ["The bands are r²SCAN's, corrected by a fit to HSE06's own levels at 42 k-points. Near the edges the fit misses a point that is left out of it by about 7 meV, on average.", "The bands have a gap of 0.69 eV, against a gap of 0.51 eV in r²SCAN with spin–orbit coupling.", "Within 0.3 eV of their top, the valence bands have maxima at a point near k = (0, 0.18, 1.46) (6 valleys, in one spin–orbit branch), at a point near k = (0, 0.17, 1.44) (6 valleys, in one spin–orbit branch, 0.03 eV lower) and at Γ (one valley, in one spin–orbit branch, 0.06 eV lower). Here k is in the reciprocal axes of the conventional cell. Valleys with a barrier of under 15 meV between them count as one. Where the coupling parts the spins, a valley that is named for a point may lie beside it. Where two bands cross, the interpolation can make the crossing look like a valley.", "The sums count the calculated bands' states within 1.2 eV of the band edges, with BoltzTraP2's limit on the Fermi function's argument (fd._FD_XMAX) set to 60. For the second set, our script finds the mean squared velocity at each energy in bins of 0.005 meV, on up to eight randomly shifted k-meshes.", "BoltzTraP2 interpolated the bands from 1,479 k-points that symmetry leaves distinct, and misses further points near the edges by about 2 meV. The crystal's lattice planes lie up to 9.6 Å apart, so each k-point near a band edge was put on a line of 12 across the zone, at right angles to those planes. As a check, the sums were repeated with lines of half as many, and with a Fourier series that is smoother from one line to the next, each time with other random shifts. That changes the given tables of Seebeck coefficients and conductivities by 1% or less, with a coefficient's size taken as at least 86 μV/K and at most 500.", "The undoped crystal's own electrons and holes change the coefficient by 10 μV/K or more up to 10¹⁹ per cm³ at 900 K, and the second set's often at heavier doping and lower temperature too. Those values hang on the gap, and on giving electrons and holes the same relaxation time.", "The undoped values hang on the gap, and the coefficient above all on the assumption that electrons and holes have the same relaxation time. At 600 K they hold only for a perfect crystal, since a real one's defects can outnumber so few carriers. At 300 K so few carriers cross the gap that they aren't given."]}, "run_times": {"this_property": ["r²SCAN single point, 2 runs (5 atoms): 7 s (100 k-points) and 11 s (432 k-points) on 4 vCPUs (AMD EPYC).", "r²SCAN single point with band energies, 3 runs (5 atoms, 242 k-points): from 8 s (bands at 12 k-points) to 17 s (bands at 105 k-points) on 4 vCPUs (AMD EPYC), summing to 35 s.", "r²SCAN+SOC single point with band energies, 5 runs (5 atoms, 169 k-points): from 11 s (bands at 57 k-points) to 25 s (bands at 165 k-points) on 16 vCPUs (AMD EPYC), summing to 83 s.", "r²SCAN+SOC single point with band energies, 3 runs (5 atoms, 169 k-points): from 17 s (bands at 8 k-points) to 23 s (bands at 25 k-points) on 4 vCPUs (AMD EPYC), summing to 62 s.", "Gaussian-process model of a hybrid's correction to the bands, 3 runs: 2 to 3 s each on 4 vCPUs (AMD EPYC), summing to 8 s.", "HSE06+SOC single point with band energies, 2 runs (5 atoms, 49 k-points, light settings): 1.7 min (bands at 15 k-points) and 2.0 min (bands at 19 k-points) on 16 vCPUs (AMD EPYC).", "r²SCAN+SOC single point with band energies, 6 runs (5 atoms, 169 k-points): from 14 s to 6.1 min (both of those: bands at 161 k-points) on 16 vCPUs (Intel Xeon), summing to 18 min.", "BoltzTraP2, band interpolation and Boltzmann transport, 3 runs (5 atoms, 12 bands): from 63 s to 2.2 min (both of those: 1,479 irreducible k-points) on 4 vCPUs (AMD EPYC), summing to 5.2 min.", "BoltzTraP2, band interpolation and search for valleys (5 atoms, 12 bands, 522 irreducible k-points): 32 s on 4 vCPUs (AMD EPYC).", "Together these used 6.7 vCPU-hours."]}}